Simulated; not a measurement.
{"what": "The passage of one Cr atom through monolayer 1H-MoS₂ with two S vacancies, one in each face and as close as they can be.", "series": ["Metals through monolayer 1H-MoS₂ with two S vacancies, one in each face and as close as they can be (the metal changes)", "Cr through monolayer 1H-MoS₂ with two S vacancies, one in each face and as close as they can be, under biaxial tension (the strain changes)", "Cr through openings in monolayer 1H-MoS₂ (the opening changes)", "Cr through sheets with two chalcogen vacancies, one in each face and as close as they can be (the sheet changes)"], "method": "Plane-wave PAW DFT in our DFT code, with a smooth cutoff about 480 eV, Gaussian smearing of 0.01 eV, a dipole correction and a search for lower electronic states at each minimum and top. Structures, and every value that names no other method, are from r²SCAN+rVV10 on Γ alone, at its own lattice constant. The values of HSE06+rVV10, rev-vdW-DF2, RPBE are single points at those structures, and not their own minima or saddles. HSE06's rVV10 has our DFT code's own fitted damping. RPBE has no dispersion. Each value under energies includes the change that r²SCAN+rVV10 gave on a Γ-centred 3×3 k-mesh. The periodic cell is neutral, with one guest, and the sheet free-standing, with no substrate, metal film or field. Energies are static, with no zero-point or thermal terms, and with collinear spin and no spin–orbit coupling.", "search": "The learned potential PET-MAD-S 1.6 proposed the structures: it dropped the atom on up to ten spots of each face (or of one, where they're alike) and put it at 16 random places in the sheet, all within 2.4 Å of the defect's middle, and relaxed 14 ways through, of which 3 had their minima relaxed in DFT. The minima and tops given here were then relaxed in r²SCAN+rVV10, with every atom free and the cell fixed, the tops by a climbing elastic band. The atom was also dropped into the widest channel, and straight over the potential's best landing, in r²SCAN+rVV10 itself. The path is the lowest over all those hops, which may be joined through copies by symmetry. Hops that looked far lower than the highest weren't climbed. No path was tried on which the atom stays behind in place of one of the sheet's, so a lower route may exist. The landings and the path were chosen on the coarser k-mesh. In choosing the deepest minimum, one more within 0.15 eV of the lowest was also compared on the finer one.", "lab_check": "The barriers are unchecked, as we found no measured one for a metal's passage through a known opening. Against related measurements, mostly on supported sheets or bulk crystals, r²SCAN+rVV10 missed two of our marks. Taking a top under the free atom's energy plus 0.3 eV as passable, it gave 4 of 5 reported outcomes (3 of them inferred with DFT's help), but not the only one that was blocked, Au at bilayer silica. For K on graphene it gave a binding 46% (0.46 eV) stronger, and a height just over 7% lower, than those on graphite, against marks of 25% and 7%. It met our marks on 6 bond lengths in graphene's holes (1.2% off on average; 4 are EXAFS fits of N-doped carbon powders) and on adatoms' sites and magnetism (5 of 6 right, but not Co's site).", "known_errors": "The search can miss a lower path or minimum. A second one, with other random starts and twice the effort, moved 5 of 58 random cases' barriers by over 0.1 eV: one down by 0.4 eV (53%), and four up by 8 to 14%. Another learned potential led DFT to a barrier over 0.1 eV lower in 2 of 27 (by 4 to 5%), and to such a deeper minimum in 1 of 28 (by 7% of its binding). Cells about twice as large moved 10 barriers by 0.05 eV on average (1.5% of their mean, but 45% of the smallest), and their binding energies by up to 7%, though the cases that depend most on the k-mesh weren't among them. In 4 cases VASP, on the same structures, differed by up to 0.02 eV in the barrier (at most 8%) and up to 0.13 eV in the binding energy (29% of that one).", "definitions": "A minimum counts if the guest has pulled none of the sheet's atoms from its place and lies within 3.2 Å of the defect's axis, or else only where no other was found. A landing is the lowest such one that an atom dropped from that side relaxed into, which can lie within the sheet, or at which the proposed paths stopped at over 2.1 Å from the middle on that side, if the way from there has the same top. A barrier is the path's top over that landing, so it leaves out the energy to get away again afterwards. The binding energy is the free atom's and the empty sheet's, less that of the deepest minimum that counts, which needn't lie on the path. A height is over the sheet's middle plane, as that lies about the atom. The solid metal is antiferromagnetic bcc Cr.", "doubts": ["Some of these results are doubtful; see the notes after them."], "empty_sheet": {"cell": "Mo27S52", "unstrained_lattice_constant_A": 3.172, "faces_are_alike": true, "widest_straight_channel_radius_to_the_nuclei_A": 1.73, "cell_moment_muB": {"r²SCAN+rVV10": 0.0, "HSE06+rVV10": 0.0, "rev-vdW-DF2": 0.0, "RPBE": 0.0}, "highest_filled_and_lowest_empty_level_from_the_upper_vacuum_eV": {"r²SCAN+rVV10": [-6.07, -4.88], "HSE06+rVV10": [-6.38, -4.7]}, "about": "This is the lowest form that was found from starts near the plain cut. One whose atoms have hopped to other sites could be lower.", "largest_move_as_the_opening_relaxed_A": 0.18}, "free_atom_moment_muB": {"r²SCAN+rVV10": 6.0, "HSE06+rVV10": 6.0, "rev-vdW-DF2": 6.0, "RPBE": 6.0}, "outcome": "In r²SCAN+rVV10 the cell's moment is 4 μB at the upper landing and 0 at the top, so the barrier assumes that the spin changes freely on the way.", "energies": {"barrier_from_above_eV": {"r²SCAN+rVV10": 3.16, "HSE06+rVV10": 3.73, "rev-vdW-DF2": 2.28, "RPBE": 2.8}, "binding_energy_eV": {"r²SCAN+rVV10": 2.67, "HSE06+rVV10": 2.79, "rev-vdW-DF2": 2.66, "RPBE": 2.08}, "top_over_the_free_atom_eV": {"r²SCAN+rVV10": 0.49, "HSE06+rVV10": 0.94, "rev-vdW-DF2": -0.39, "RPBE": 0.72}, "deepest_minimum_over_the_solid_metal_eV": {"r²SCAN+rVV10": 1.08}, "top_over_the_solid_metal_eV": {"r²SCAN+rVV10": 4.24}, "deepest_minimum_over_an_adatom_on_the_perfect_sheet_eV": {"r²SCAN+rVV10": -1.3, "HSE06+rVV10": -1.57, "rev-vdW-DF2": -1.28, "RPBE": -1.25}, "top_over_an_adatom_on_the_perfect_sheet_eV": {"r²SCAN+rVV10": 1.86, "HSE06+rVV10": 2.16, "rev-vdW-DF2": 1.0, "RPBE": 1.56}}, "agreement": {"barrier_from_above": "The 4 functionals span 1.45 eV (46% of r²SCAN+rVV10's value), and agree on the sign.", "binding_energy": "The 4 functionals span 0.71 eV (27% of r²SCAN+rVV10's value), and agree on the sign.", "top_over_the_free_atom": "The 4 functionals span 1.33 eV (271% of r²SCAN+rVV10's value), and differ in sign."}, "rates": {"about": "log₁₀ of the passages a second of an atom at the upper landing, by Arrhenius's law with an assumed, and not calculated, attempt frequency of 10¹³ per second. It leaves out getting away on the far side, and the atom's leaving by easier ways.", "at_100_C": {"r²SCAN+rVV10": -29.7, "HSE06+rVV10": -37.4, "rev-vdW-DF2": -17.8, "RPBE": -24.8, "spread_in_decades": 19.6}, "at_400_C": {"r²SCAN+rVV10": -10.7, "HSE06+rVV10": -14.9, "rev-vdW-DF2": -4.1, "RPBE": -8.0, "spread_in_decades": 10.9}}, "landing_from_above": {"height_A": 2.16, "nearest_neighbours_A": {"Mo": [2.73, 2.73, 2.89]}, "guest_hirshfeld_moment_muB": 4.18, "guest_bader_charge_e": 0.76, "largest_move_of_a_sheet_atom_A": 0.13, "cell_moment_muB": {"r²SCAN+rVV10": 4.0, "HSE06+rVV10": 4.0, "rev-vdW-DF2": 4.0, "RPBE": 4.0}, "highest_filled_and_lowest_empty_level_from_the_upper_vacuum_eV": {"r²SCAN+rVV10": [-5.24, -4.57], "HSE06+rVV10": [-5.59, -4.39]}}, "top_of_the_path": {"height_A": 0.3, "nearest_neighbours_A": {"Mo": [2.04, 2.1, 2.62, 2.75], "S": [2.58]}, "guest_hirshfeld_moment_muB": 0.64, "guest_bader_charge_e": 0.24, "largest_move_of_a_sheet_atom_A": 0.67, "cell_moment_muB": {"r²SCAN+rVV10": 0.0, "HSE06+rVV10": 2.0, "rev-vdW-DF2": 0.0, "RPBE": 0.0}, "highest_filled_and_lowest_empty_level_from_the_upper_vacuum_eV": {"r²SCAN+rVV10": [-5.86, -5.38], "HSE06+rVV10": [-6.14, -5.18]}, "energy_of_bending_the_sheet_alone_eV": 3.01}, "path": {"about": "From above to below, in r²SCAN+rVV10, without the finer mesh. Energies count from the landing from above, and the images' include the smearing's entropy.", "steps": [{"minimum_eV": 0.0, "height_A": 2.16, "nearest_neighbours_A": {"Mo": [2.73, 2.73, 2.89]}}, {"hop": "climbed", "top_eV": 3.17, "images_height_A": [2.16, 2.15, 1.69, 0.98, 0.3, -0.22, -1.2, -2.11, -2.16], "images_eV": [0.0, 0.0, 0.74, 2.01, 3.17, 3.07, 1.58, 0.04, 0.0], "images_cell_moment_muB": [4.0, 4.0, 4.0, 0.0, 0.0, 0.0, 0.0, 4.0, 4.0]}, {"minimum_eV": 0.0, "height_A": -2.16, "nearest_neighbours_A": {"Mo": [2.73, 2.73, 2.89]}}], "crosses_this_far_from_the_axis_A": 1.0, "higher_paths_tops_eV": [3.4, 4.01]}, "structures": {"about": "Cartesian positions in Å, from r²SCAN+rVV10, of the guest and of 24 of the sheet's atoms about its way.", "cell": [[14.276, 8.242, 0.0], [-14.276, 8.242, 0.0], [0.0, 0.0, 17.0]], "empty": ["Mo 3.12 -1.80 0.00", "Mo 1.43 0.82 0.00", "S 3.05 0.02 1.55", "S 3.05 0.02 -1.55", "Mo 4.71 0.92 0.00", "Mo -1.43 0.82 0.00", "Mo -3.15 3.62 0.00", "S -1.54 2.63 1.55", "S -1.54 2.63 -1.55", "Mo 0.00 3.60 0.00", "S 1.54 2.63 1.55", "S 1.54 2.63 -1.55", "S 0.00 5.46 1.55", "S 0.00 5.46 -1.55", "Mo 3.15 3.62 0.00", "Mo -3.12 -1.80 0.00", "S -1.51 -2.65 1.55", "S -1.51 -2.65 -1.55", "Mo 0.00 -1.65 0.00", "S 1.51 -2.65 1.55", "S 1.51 -2.65 -1.55", "Mo -4.71 0.92 0.00", "S -3.05 0.02 1.55", "S -3.05 0.02 -1.55"], "landing_from_above": ["Cr -0.01 0.33 2.14", "Mo 3.15 -1.81 0.00", "Mo 1.53 0.81 -0.06", "S 3.09 0.01 1.54", "S 3.14 -0.02 -1.59", "Mo 4.74 0.91 -0.01", "Mo -1.54 0.81 -0.07", "Mo -3.16 3.62 0.00", "S -1.54 2.60 1.54", "S -1.55 2.68 -1.58", "Mo 0.00 3.60 -0.01", "S 1.54 2.60 1.54", "S 1.55 2.67 -1.57", "S 0.00 5.45 1.55", "S 0.00 5.47 -1.55", "Mo 3.16 3.62 0.00", "Mo -3.15 -1.81 -0.01", "S -1.53 -2.63 1.56", "S -1.52 -2.64 -1.54", "Mo 0.00 -1.63 0.02", "S 1.53 -2.63 1.56", "S 1.52 -2.64 -1.55", "Mo -4.74 0.91 -0.01", "S -3.09 0.01 1.54", "S -3.14 -0.02 -1.59"], "top_of_the_path": ["Cr -0.08 0.94 0.32", "Mo 3.22 -1.79 0.01", "Mo 2.00 0.90 0.05", "S 3.38 -0.06 1.67", "S 3.32 -0.04 -1.63", "Mo 4.88 0.88 0.01", "Mo -2.10 0.79 0.02", "Mo -3.16 3.63 0.01", "S -1.56 2.63 1.59", "S -1.57 2.64 -1.50", "Mo 0.05 3.66 0.02", "S 1.67 2.72 1.61", "S 1.64 2.70 -1.53", "S 0.02 5.49 1.56", "S 0.01 5.47 -1.56", "Mo 3.21 3.68 0.01", "Mo -3.25 -1.83 0.00", "S -1.55 -2.62 1.54", "S -1.55 -2.62 -1.53", "Mo -0.01 -1.67 0.00", "S 1.53 -2.61 1.54", "S 1.54 -2.60 -1.54", "Mo -4.91 0.87 -0.01", "S -3.43 -0.11 1.68", "S -3.38 -0.10 -1.69"]}, "notes_on_the_results": {"doubts": ["The top is a crossing of two electronic states, and not a smooth saddle. Other functionals would put that crossing elsewhere, so their single points there are probably too low."]}, "run_times": ["relaxation with r²SCAN+rVV10 in our DFT code (3 atoms): 6 s on 8 vCPUs (AMD EPYC).", "starting structures, relaxed by the learned potential PET-MAD-S 1.6 (79 atoms): 47 s on 4 vCPUs (AMD EPYC).", "r²SCAN+rVV10 relaxations in our DFT code, with searches for lower electronic states, 24 runs (79 to 80 atoms): 88 to 1,312 s each on 16 vCPUs (AMD EPYC, Intel Xeon).", "a search for resting places and paths, by the learned potential PET-MAD-S 1.6 (80 atoms): 1,868 s on 8 vCPUs (AMD EPYC).", "r²SCAN+rVV10 climbing elastic band in our DFT code, with a search for lower electronic states at its top, 6 runs (80 atoms): 1,401 to 5,136 s each on 16 vCPUs (AMD EPYC, Intel Xeon).", "single points in our DFT code, with searches for lower electronic states, by r²SCAN+rVV10, rev-vdW-DF2, RPBE, 5 runs (1 to 80 atoms): 35 to 760 s each on 16 vCPUs (AMD EPYC, Intel Xeon).", "HSE06+rVV10 single point in our DFT code, started from r²SCAN+rVV10's, with searches for lower electronic states, 4 runs (1 to 80 atoms): 17 to 46 s each on one H200.", "single points in our DFT code, with searches for lower electronic states, by r²SCAN+rVV10 (79 atoms): 349 s on 16 vCPUs (AMD EPYC).", "r²SCAN+rVV10 relaxation of the solid metal in our DFT code (2 atoms): 10 s on 8 vCPUs (AMD EPYC)."]}